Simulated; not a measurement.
{"formula": "CsErS2", "space_group": "R-3m", "property": "band gap", "method": {"name": "HSE06, without phonons or spin–orbit coupling", "program": "our DFT code", "known_error": "In our tests on six semiconductors with 4f electrons in the core, HSE06's gap was narrower than the measured one, mostly an edge of absorption, by 0.35 eV on average and by up to 0.6."}, "notes": ["Real 4f levels can lie within the gap, and absorb light below it.", "Coordinates of k are in the reciprocal axes of the conventional cell.", "The remaining notes are on the crystal's structure and ground state.", "Er is calculated as trivalent, with its 4f electrons held in the core, so their moment and levels are left out. Its PAW file is pslibrary's, regenerated with an added f projector that was set by agreement with VASP."], "values": {"band_gap_eV": 3.0, "gap_type": "indirect", "valence_top_at": "Γ", "conduction_bottom_at": "zone-boundary point k = (0, 0.5, 1)", "least_direct_gap_eV": 3.68, "least_direct_gap_at": "zone-boundary point k = (0, 0.5, 1)"}, "structure": {"cell": {"a": 4.014, "c": 24.019}, "sites": [["Cs", "3a", 0, 0, 0], ["Er", "3b", 0, 0, 0.5], ["S", "6c", 0, 0, 0.2272]], "relaxed_in": "r²SCAN+rVV10", "starting_structure": "a calculated one from the Materials Project"}, "ground_state": {"method": "r²SCAN+rVV10", "program": "our DFT code", "energy_above_hull_meV_per_atom": 0, "band_gap_eV": 2.41, "magnetic_order_without_4f_moments": "none"}, "run_times": {"this_property": ["Our DFT code, HSE06 single point with band energies (4 atoms, 100 k-points, bands at 1 k-point): 19 s on 16 vCPUs (AMD EPYC)."]}}